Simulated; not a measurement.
{"formula": "Sr4As2O", "space_group": "P2_1/m", "property": "effective masses", "method": {"name": "r²SCAN+rVV10 without spin–orbit coupling or phonons, as the bare bands' conductivity masses, averaged over each edge's carriers at 300 K", "program": "The DFT code and BoltzTraP2 26.3.1", "known_error": "In our tests against HSE06 with spin–orbit coupling, r²SCAN's mean masses were 8% off for the electrons of 12 semiconductors and 13% off for the holes of nine, which were mostly too light."}, "notes": ["A carrier's mass is the harmonic mean over directions.", "The distance to the next band is the least at one k-point, among the states within 0.1 eV of the edge."], "caution": "The crystal's structure or ground state is in some doubt; see the notes after the results.", "values": {"electron_mass_mₑ": 0.21, "electron_masses_by_direction_mₑ": {"normal to the bc plane": 0.16, "along b": 0.18, "along c": 0.4}, "electron_density_of_states_mass_mₑ": 0.21, "effective_density_of_conduction_states_at_300_K_per_cm3": 2.4e+18, "conduction_bottom_at": "Γ", "distance_to_the_next_conduction_band_eV": 0.43, "hole_mass_mₑ": 0.56, "hole_masses_by_direction_mₑ": {"at 4° from c": 0.21, "along b": 1.8, "at 4° from the normal to the bc plane": 6.5}, "hole_density_of_states_mass_mₑ": 1.5, "effective_density_of_valence_states_at_300_K_per_cm3": 4.7e+19, "valence_top_at": "Γ", "distance_to_the_next_valence_band_eV": 0.35}, "structure": {"cell": {"a": 6.98, "b": 6.943, "c": 8.995, "beta": 109.18}, "sites": [["Sr", "2e", 0.0534, 0.25, 0.3577], ["Sr", "2e", 0.0821, 0.25, 0.9264], ["Sr", "4f", 0.4889, 0.0072, 0.2549], ["As", "2e", 0.7042, 0.25, 0.0459], ["As", "2e", 0.7705, 0.25, 0.5693], ["O", "2e", 0.2563, 0.25, 0.1972]], "relaxed_in": "r²SCAN+rVV10", "starting_structure": "a calculated one from the Alexandria database"}, "ground_state": {"method": "r²SCAN+rVV10", "program": "dft", "energy_above_hull_meV_per_atom": 124, "magnetic_order": "none"}, "notes_on_the_results": {"notes": ["The remaining notes are on the crystal's structure and ground state.", "The crystal lies 124 meV per atom above another structure of this formula, one from the Materials Project in space group I4/mmm.", "At its size, the gap in r²SCAN+rVV10 is typically 20 to 40% too narrow, by our tests, and can be under half the real one."]}, "run_times": {"this_property": ["r²SCAN+rVV10 single point with band energies, 6 runs (14 atoms, 60 k-points): from 10 s (bands at 257 k-points) to 26 s (bands at 320 k-points) on 16 vCPUs (AMD EPYC), summing to 1.8 min.", "BoltzTraP2, band interpolation and Boltzmann transport (14 atoms, 5 bands, 713 irreducible k-points): 17 s on 4 vCPUs (AMD EPYC).", "Together these used 30 vCPU-minutes."]}}